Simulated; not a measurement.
{"formula": "K3As2Te4", "space_group": "C2/c", "property": "Bader charges", "method": {"name": "r²SCAN+rVV10, with Bader's analysis of the density", "program": "our DFT code", "known_error": "In our tests on over 100 crystals, our DFT code's and VASP's mean charges of an element differed by 0.01 e in the median, and by about 0.3 e at most, in perchlorates, where our DFT code's match a calculation with all the electrons."}, "notes": ["Sites are numbered by element in the order of the structure's list, and are given only where an element's atoms differ by 0.05 e or more.", "A Bader charge is not an oxidation state: in a salt it's usually smaller, and in an alloy it also counts how the atoms share the space.", "Our own script averages the atoms' charges, and gives any maximum of the density on a bond between two like atoms of a non-metal or metalloid to those atoms.", "Electrons between the atoms, as in an electride, count as an atom's unless the density has a maximum there.", "The values leave out spin–orbit coupling."], "structure": {"cell": {"a": 16.009, "b": 9.319, "c": 9.437, "beta": 93.68}, "sites": [["K", "4e", 0, 0.0159, 0.25], ["K", "8f", 0.133, 0.3917, 0.8651], ["As", "8f", 0.2005, 0.1545, 0.5395], ["Te", "8f", 0.059, 0.2816, 0.5059], ["Te", "8f", 0.214, 0.0403, 0.8435]], "relaxed_in": "r²SCAN+rVV10", "starting_structure": "a calculated one from the Alexandria database"}, "values": {"mean_charges_e": {"K": 0.81, "As": 0.01, "Te": -0.61}, "charges_of_unlike_sites_e": {"Te1": -0.68, "Te2": -0.55}, "mean_basin_volumes_Å3": {"K": 23.5, "As": 25.5, "Te": 54.5}}, "ground_state": {"method": "r²SCAN+rVV10", "program": "our DFT code", "energy_above_hull_meV_per_atom": 73, "magnetic_order": "none"}, "notes_on_the_results": {"notes": ["The basins leave out 3% of the cell, where the density is under 0.001 electrons per bohr³."]}, "run_times": {"this_property": ["Our DFT code, r²SCAN+rVV10 single point with Bader charges (18 atoms, 135 k-points): 40 s on 16 vCPUs (Intel Xeon)."]}}